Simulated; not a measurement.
{"material": "Hf0.5Zr0.5O2 with Sb on 18.8% of the cation sites and compensating vacancies on 4.69% of the O sites, stress-free", "wanted": "its permittivity, stiffness and piezoelectric constants", "series": ["Hf0.5Zr0.5O2 with 6 X on cation sites and 3 anion vacancies, in a cell of 32 formula units, stress-free: the element X changes", "Hf0.5Zr0.5O2 with 2n Sb on cation sites and n anion vacancies, in a cell of 32 formula units, stress-free: the number n changes", "Fluorite oxides with 6 Sb on cation sites and 3 anion vacancies, in a cell of 32 formula units, stress-free: the host changes"], "method": "Plane-wave PAW DFT in our DFT code, at 0 K, in a neutral periodic cell of 32 formula units, Hf13Zr13Sb6O61, with a smooth cutoff centred at 570 eV (510 in HSE06). Structures were searched with the learned potential PET-MAD, and relaxed on the forces of r²SCAN+rVV10. The cations are in one fixed quasi-random arrangement. Vacancies and guest anions are on the lowest sites that a search of each stress-free phase found. The search for the tetragonal phase leans against forms in which Hf and Zr lose their eighth bond, so such a form can lie lower. The cell's edges are relaxed and its angles held, but for the monoclinic one. Values in r²SCAN, PBEsol, LDA and HSE06 are each relaxed again in that functional, on its own lattice. Gaps are between the last filled and the first empty level on four k-points that include Γ, after a search for lower electronic states. Optical permittivities and Born charges are by perturbation theory, on k-points that our DFT code refines. The ions' harmonic response, the stiffness and the Berry phases are by finite differences on the k-point (¼, ¼, ¼), and in HSE06 on those four points.", "definitions": "Permittivities are relative and at fixed strain, stiffnesses are at fixed field, and piezoelectric constants are the proper ones. All are those of one domain, with no part from moving walls, hopping defects or a change of phase. Axes 1, 2 and 3 are x, y and z, which lie along or near each cell's a, b and c. In the polar phase a is the long axis, and c points along the polarisation as counted from the fluorite structure. The tetragonal phase has a cell like the fluorite's, and its fourfold axis is that of its largest shift, which is usually a. d33f is along c, with the plane across it clamped. A mean is a third of the trace. The effective polar frequency is that at which one vibration with all the Born charges' strength would give the ions' part of the permittivity. The shifts are means along axis 3, for a field or a strain along it, and linearity is tested only there. Coordinations are Hoppe's effective ones.", "known_errors": ["Mean errors of r²SCAN+rVV10 against measurements at room temperature, with marks that were set beforehand: monoclinic and polar fluorites' static permittivity, 17% on 4 values (mark 25%); bulk yttria-stabilised zirconia's static permittivity, 21% on 4 values (mark 20%) and 44% on 1 change with doping, which misses; doped tetragonal and cubic films' static permittivity, 41% on 6 values (mark 25%), which misses; yttria-stabilised zirconia's optical permittivity, 9% on 1 value (mark 10%).", "For HfO2 and its alloys alone, the sizes were off by these amounts: static permittivity −31 to +145% (8 values).", "For ZrO2 and its alloys alone, the sizes were off by these amounts: static permittivity −11 to +27% (6 values); optical permittivity +9% (1 value).", "Laboratories differ by up to about half on these permittivities. Stiffnesses, piezoelectric constants, strained films and uncompensated vacancies weren't checked against measurements.", "Against denser k-meshes, in one or two doped cells, the semilocal permittivities, stiffnesses and e33 moved by 0.2% at most, and the shears' e by under 2%, but the one k-point splits tetragonal HfO2's two equal principal values by up to 6%.", "In 16 polar cells VASP, along our DFT code's patterns of shifts, differed on average by 2.9% in the ions' part of ε33, 3.7% in e33 and 0.6% in C33.", "In 3 doped hafnias, the standard deviation between two or three quasi-random arrangements was 0 to 2% in the monoclinic phase's mean static permittivity, 1 to 5% in the polar one's, 18 to 39% in the tetragonal one's and 7 to 43% in e33.", "In 5 doped zirconias, the standard deviation between two or three quasi-random arrangements was 0 to 1% in the monoclinic phase's mean static permittivity, 1 to 10% in the polar one's, 2 to 7% in the tetragonal one's and 3 to 32% in e33."], "doubts": ["Some of these results are doubtful; see the notes after them."], "phases": {"polar orthorhombic (Pca2₁)": {"mean_static_permittivity": {"r²SCAN+rVV10": 25.1, "r²SCAN": 26.0, "PBEsol": 26.8, "LDA": 25.3, "HSE06": 25.8}, "static_permittivity_11_22_33": {"r²SCAN+rVV10": [22.6, 26.2, 26.5], "r²SCAN": [23.3, 27.3, 27.6], "PBEsol": [24.1, 28.2, 28.2], "LDA": [22.9, 26.5, 26.6], "HSE06": [23.1, 26.6, 27.6]}, "mean_optical_permittivity": {"r²SCAN+rVV10": 5.17, "r²SCAN": 5.12, "PBEsol": 5.68, "LDA": 5.7, "HSE06": 4.77}, "e33_C_per_m2": {"r²SCAN+rVV10": -0.99, "r²SCAN": -0.96, "PBEsol": -1.0, "LDA": -1.06, "HSE06": -1.18}, "e31_C_per_m2": {"r²SCAN+rVV10": -1.6, "r²SCAN": -1.97, "PBEsol": -1.57, "LDA": -1.23, "HSE06": -2.31}, "e32_C_per_m2": {"r²SCAN+rVV10": -1.24, "r²SCAN": -1.29, "PBEsol": -1.29, "LDA": -1.24, "HSE06": -1.52}, "e15_C_per_m2": {"r²SCAN+rVV10": -0.43, "r²SCAN": -0.56, "PBEsol": -0.42, "LDA": -0.29, "HSE06": -0.67}, "e24_C_per_m2": {"r²SCAN+rVV10": 0.42, "r²SCAN": 0.39, "PBEsol": 0.44, "LDA": 0.49, "HSE06": 0.3}, "d33_pm_per_V": {"r²SCAN+rVV10": -1.4, "r²SCAN": -1.3, "PBEsol": -1.5, "LDA": -1.8, "HSE06": -3.2}, "d31_pm_per_V": {"r²SCAN+rVV10": -4.6, "r²SCAN": -7.2, "PBEsol": -4.6, "LDA": -2.5, "HSE06": -10.8}, "d32_pm_per_V": {"r²SCAN+rVV10": -2.3, "r²SCAN": -2.3, "PBEsol": -2.7, "LDA": -2.6, "HSE06": -4.7}, "d15_pm_per_V": {"r²SCAN+rVV10": -7.2, "r²SCAN": -11.4, "PBEsol": -7.7, "LDA": -4.4, "HSE06": -22.0}, "d24_pm_per_V": {"r²SCAN+rVV10": 5.1, "r²SCAN": 4.9, "PBEsol": 5.9, "LDA": 6.2, "HSE06": 3.8}, "d33f_pm_per_V": {"r²SCAN+rVV10": -3.46, "r²SCAN": -3.67, "PBEsol": -3.65, "LDA": -3.52, "HSE06": -5.81}, "C11_C22_C33_GPa": {"r²SCAN+rVV10": [283, 301, 310], "r²SCAN": [253, 290, 302], "PBEsol": [274, 290, 298], "LDA": [309, 310, 315], "HSE06": [228, 272, 291]}, "C23_C13_C12_GPa": {"r²SCAN+rVV10": [111, 85, 110], "r²SCAN": [103, 72, 96], "PBEsol": [107, 85, 106], "LDA": [117, 101, 123], "HSE06": [85, 51, 76]}, "C44_C55_C66_GPa": {"r²SCAN+rVV10": [78, 60, 96], "r²SCAN": [76, 50, 91], "PBEsol": [72, 55, 91], "LDA": [77, 65, 99], "HSE06": [77, 36, 90]}, "Hill_bulk_and_shear_moduli_GPa": {"r²SCAN+rVV10": [166, 84], "r²SCAN": [152, 79], "PBEsol": [161, 79], "LDA": [179, 86], "HSE06": [126, 72]}, "gap_eV": {"r²SCAN+rVV10": 2.75, "r²SCAN": 2.82, "PBEsol": 2.34, "LDA": 2.29, "HSE06": 3.54}, "lattice_constants_A": {"r²SCAN+rVV10": [5.325, 5.084, 5.121], "r²SCAN": [5.348, 5.098, 5.139], "PBEsol": [5.316, 5.08, 5.116], "LDA": [5.264, 5.041, 5.072], "HSE06": [5.344, 5.093, 5.135]}, "what_explains_them_in_r²SCAN+rVV10": {"volume_per_cation_site_A3": 34.66, "density_g_per_cm3": 7.805, "by_element": {"Sb": {"coordination": 4.3, "bond_A": 2.119, "bader_charge_e": 1.99, "mean_born_charge_e": 4.28, "shift_against_O_pm_per_MV_per_cm": 0.92, "shift_against_O_pm_per_percent_of_strain": -1.63}, "Hf": {"coordination": 6.5, "bond_A": 2.125, "bader_charge_e": 2.73, "mean_born_charge_e": 5.3, "shift_against_O_pm_per_MV_per_cm": 0.84, "shift_against_O_pm_per_percent_of_strain": -0.69}, "Zr": {"coordination": 6.3, "bond_A": 2.132, "bader_charge_e": 2.68, "mean_born_charge_e": 5.37, "shift_against_O_pm_per_MV_per_cm": 0.92, "shift_against_O_pm_per_percent_of_strain": -0.82}, "O": {"coordination": 3.2, "bond_A": 2.128, "bader_charge_e": -1.35, "mean_born_charge_e": -2.69}}, "largest_shear_stress_that_the_held_shape_leaves_GPa": 1.2, "anions'_mean_polar_shift_A": 0.238, "vacancies'_and_guest_anions'_sites": [{"what": "anion vacancy", "bonded_sites": ["Sb", "Sb", "Zr"], "nearest_dopant_A": 2.0, "nearest_vacancy_A": 5.3}, {"what": "anion vacancy", "bonded_sites": ["Hf", "Sb", "Sb", "Zr"], "nearest_dopant_A": 2.1, "nearest_vacancy_A": 5.4}, {"what": "anion vacancy", "bonded_sites": ["Hf", "Sb", "Zr"], "nearest_dopant_A": 2.0, "nearest_vacancy_A": 5.3}], "effective_polar_frequency_per_cm": 289, "ions'_part_of_the_permittivity_33": {"linear": 21.3, "between fields of ±1 MV/cm": 21.4}, "with_the_ions_clamped": {"e33_C_per_m2": 0.65, "C33_GPa": 390}, "ions'_part_of_e33_C_per_m2": {"linear": -1.64, "between strains of ±0.5%": -1.64}}}, "tetragonal (P4₂/nmc)": {"mean_static_permittivity": {"r²SCAN+rVV10": 41.8, "PBEsol": 51.9, "LDA": 45.0}, "static_permittivity's_principal_values": {"r²SCAN+rVV10": [31.8, 37.6, 56.2], "PBEsol": [34.7, 42.3, 78.8], "LDA": [33.0, 40.9, 61.1]}, "mean_optical_permittivity": {"r²SCAN+rVV10": 5.22, "PBEsol": 5.74, "LDA": 5.78}, "gap_eV": {"r²SCAN+rVV10": 2.99, "PBEsol": 2.65, "LDA": 2.55}, "lattice_constants_A": {"r²SCAN+rVV10": [5.176, 5.13, 5.163], "PBEsol": [5.163, 5.123, 5.153], "LDA": [5.111, 5.08, 5.105]}, "share_of_Hf_and_Zr_with_eight_bonds_of_those_that_vacancies_allow": {"r²SCAN+rVV10": 0.62, "PBEsol": 0.55, "LDA": 0.62}, "no_value": {"r²SCAN+rVV10": "It's unstable against some strain, so nothing that rests on its stiffness is given.", "r²SCAN": "It distorted past our own limits for counting it as that phase. It ended 0.45 Å rms from the pure tetragonal phase, with 10 atoms over 0.7 Å from its sites, and 25% of the way to the monoclinic phase.", "HSE06": "It distorted past our own limits for counting it as that phase. It ended 0.45 Å rms from the pure tetragonal phase, with 10 atoms over 0.7 Å from its sites, and 25% of the way to the monoclinic phase."}, "what_explains_them_in_r²SCAN+rVV10": {"volume_per_cation_site_A3": 34.28, "density_g_per_cm3": 7.892, "by_element": {"Sb": {"coordination": 4.3, "bond_A": 2.121, "bader_charge_e": 2.02, "mean_born_charge_e": 4.41, "shift_against_O_pm_per_MV_per_cm": 3.08}, "Hf": {"coordination": 6.5, "bond_A": 2.128, "bader_charge_e": 2.73, "mean_born_charge_e": 5.38, "shift_against_O_pm_per_MV_per_cm": -0.27}, "Zr": {"coordination": 6.5, "bond_A": 2.145, "bader_charge_e": 2.69, "mean_born_charge_e": 5.45, "shift_against_O_pm_per_MV_per_cm": 2.69}, "O": {"coordination": 3.2, "bond_A": 2.136, "bader_charge_e": -1.35, "mean_born_charge_e": -2.74}}, "largest_shear_stress_that_the_held_shape_leaves_GPa": 1.1, "anions'_mean_tetragonal_shift_along_a_b_c_A": [0.2, 0.08, 0.13], "vacancies'_and_guest_anions'_sites": [{"what": "anion vacancy", "bonded_sites": ["Hf", "Sb", "Zr", "Zr"], "nearest_dopant_A": 2.1, "nearest_vacancy_A": 6.6}, {"what": "anion vacancy", "bonded_sites": ["Hf", "Sb", "Sb", "Zr"], "nearest_dopant_A": 2.1, "nearest_vacancy_A": 3.3}, {"what": "anion vacancy", "bonded_sites": ["Hf", "Hf", "Sb", "Zr"], "nearest_dopant_A": 2.1, "nearest_vacancy_A": 3.3}], "effective_polar_frequency_per_cm": 216, "ions'_part_of_the_permittivity_33": {"linear": 38.8, "between fields of ±1 MV/cm": 42.0}}}, "monoclinic (P2₁/c)": {"mean_static_permittivity": {"r²SCAN+rVV10": 21.8, "r²SCAN": 22.4, "PBEsol": 22.7, "LDA": 21.3, "HSE06": 21.6}, "static_permittivity's_principal_values": {"r²SCAN+rVV10": [18.6, 21.8, 24.9], "r²SCAN": [19.0, 22.3, 25.7], "PBEsol": [19.3, 22.7, 26.0], "LDA": [18.2, 21.4, 24.2], "HSE06": [18.4, 21.5, 25.1]}, "mean_optical_permittivity": {"r²SCAN+rVV10": 5.01, "r²SCAN": 4.96, "PBEsol": 5.48, "LDA": 5.51, "HSE06": 4.62}, "Hill_bulk_and_shear_moduli_GPa": {"r²SCAN+rVV10": [170, 75]}, "gap_eV": {"r²SCAN+rVV10": 2.15, "r²SCAN": 2.28, "PBEsol": 1.83, "LDA": 1.72, "HSE06": 3.02}, "lattice_constants_A": {"r²SCAN+rVV10": [5.394, 5.198, 5.168], "r²SCAN": [5.416, 5.219, 5.176], "PBEsol": [5.385, 5.195, 5.173], "LDA": [5.333, 5.148, 5.137], "HSE06": [5.409, 5.223, 5.164]}, "what_explains_them_in_r²SCAN+rVV10": {"angles_deg": [90.0, 90.0, 98.2], "volume_per_cation_site_A3": 35.86, "density_g_per_cm3": 7.543, "by_element": {"Sb": {"coordination": 4.0, "bond_A": 2.09, "bader_charge_e": 1.99, "mean_born_charge_e": 4.12, "shift_against_O_pm_per_MV_per_cm": 0.62}, "Hf": {"coordination": 6.4, "bond_A": 2.116, "bader_charge_e": 2.71, "mean_born_charge_e": 5.24, "shift_against_O_pm_per_MV_per_cm": 0.62}, "Zr": {"coordination": 6.5, "bond_A": 2.141, "bader_charge_e": 2.69, "mean_born_charge_e": 5.39, "shift_against_O_pm_per_MV_per_cm": 0.67}, "O": {"coordination": 3.2, "bond_A": 2.126, "bader_charge_e": -1.35, "mean_born_charge_e": -2.67}}, "largest_shear_stress_that_the_held_shape_leaves_GPa": 1.4, "vacancies'_and_guest_anions'_sites": [{"what": "anion vacancy", "bonded_sites": ["Hf", "Sb", "Sb"], "nearest_dopant_A": 2.0, "nearest_vacancy_A": 3.0}, {"what": "anion vacancy", "bonded_sites": ["Hf", "Hf", "Sb", "Sb"], "nearest_dopant_A": 2.2, "nearest_vacancy_A": 2.7}, {"what": "anion vacancy", "bonded_sites": ["Hf", "Sb", "Sb", "Zr"], "nearest_dopant_A": 2.2, "nearest_vacancy_A": 2.7}], "effective_polar_frequency_per_cm": 311, "ions'_part_of_the_permittivity_33": {"linear": 16.6, "between fields of ±1 MV/cm": 16.6}}}}, "changes": {"from": "Hf0.5Zr0.5O2, stress-free", "the polar phase's mean static permittivity": {"r²SCAN+rVV10": 2.2, "r²SCAN": 2.4, "PBEsol": 2.6, "LDA": 2.6, "HSE06": 3.1, "methods_agree_on_the_sign": "yes"}, "the polar phase's e33, in C/m²": {"r²SCAN+rVV10": 0.53, "r²SCAN": 0.41, "PBEsol": 0.44, "LDA": 0.55, "HSE06": 0.17, "methods_agree_on_the_sign": "yes"}, "the polar phase's d33 with its plane clamped, in pm/V": {"r²SCAN+rVV10": 0.42, "r²SCAN": -0.19, "PBEsol": 0.17, "LDA": 0.64, "HSE06": -2.49, "methods_agree_on_the_sign": "no"}, "the tetragonal phase's mean static permittivity": {"r²SCAN+rVV10": -18.4, "PBEsol": -11.5, "LDA": -1.2, "methods_agree_on_the_sign": "yes"}, "the monoclinic phase's mean static permittivity": {"r²SCAN+rVV10": 3.3, "r²SCAN": 3.6, "PBEsol": 3.3, "LDA": 2.8, "HSE06": 3.5, "methods_agree_on_the_sign": "yes"}}, "r²SCAN+rVV10_structure_of_the_polar_phase": {"cell_A": [[10.65, 0.0, 0.0], [0.0, 10.167, 0.0], [0.0, 0.0, 10.242]], "fractional_positions": {"Sb": "0.9836 0.0103 0.9939; 0.7705 0.4929 0.7451; 0.5181 0.7385 0.7396; 0.4751 0.4959 0.4736; 0.5173 0.2489 0.2557; 0.2738 0.4888 0.7402", "Hf": "0.9857 0.9920 0.5020; 0.0195 0.7619 0.2476; 0.9815 0.4935 0.4984; 0.0138 0.2571 0.7492; 0.7346 0.7654 0.4981; 0.7353 0.2499 0.5116; 0.5191 0.7625 0.2514; 0.4831 0.4875 0.0098; 0.5132 0.2579 0.7555; 0.2684 0.9925 0.2553; 0.2427 0.7631 0.0165; 0.2320 0.7609 0.4979; 0.2362 0.2537 0.0021", "Zr": "0.0035 0.7530 0.7361; 0.9918 0.4880 0.9982; 0.0117 0.2539 0.2493; 0.7598 0.9895 0.7567; 0.7660 0.9923 0.2554; 0.7374 0.7713 0.0119; 0.7761 0.5078 0.2359; 0.7305 0.2634 0.0013; 0.4858 0.9905 0.0013; 0.4848 0.9907 0.5073; 0.2665 0.9797 0.7562; 0.2538 0.4948 0.2433; 0.2288 0.2519 0.5037", "O": "0.8517 0.8271 0.8573; 0.8833 0.8636 0.6192; 0.8655 0.8605 0.3771; 0.8752 0.8454 0.1345; 0.9684 0.5788 0.8169; 0.8277 0.6060 0.5755; 0.9370 0.5977 0.3212; 0.8247 0.5928 0.0576; 0.8593 0.3548 0.8747; 0.8874 0.3657 0.6296; 0.8309 0.3764 0.3839; 0.8878 0.3584 0.1273; 0.9238 0.0935 0.8209; 0.8230 0.0981 0.5799; 0.9317 0.0946 0.3300; 0.8222 0.0920 0.0758; 0.6346 0.9136 0.8966; 0.6391 0.9036 0.6212; 0.6148 0.8915 0.3788; 0.6327 0.8947 0.1371; 0.5706 0.6649 0.5621; 0.6821 0.6577 0.3229; 0.5735 0.6598 0.0655; 0.5980 0.3760 0.8949; 0.6504 0.3742 0.6454; 0.6393 0.4031 0.1333; 0.6781 0.1581 0.8285; 0.5629 0.1614 0.5720; 0.6880 0.1557 0.3352; 0.5711 0.1564 0.0899; 0.3675 0.8591 0.8899; 0.3843 0.8440 0.6338; 0.3662 0.8536 0.3801; 0.3902 0.8553 0.1321; 0.4443 0.5717 0.8123; 0.3292 0.5927 0.5574; 0.4324 0.5911 0.3007; 0.3179 0.5883 0.0610; 0.3585 0.3505 0.8784; 0.3743 0.3508 0.6347; 0.3287 0.3801 0.3862; 0.3814 0.3528 0.1275; 0.4316 0.0892 0.8250; 0.3166 0.0821 0.5752; 0.4338 0.0826 0.3241; 0.3175 0.0887 0.0795; 0.1409 0.8199 0.8555; 0.1311 0.8944 0.6224; 0.1141 0.8931 0.3780; 0.1486 0.8826 0.1381; 0.0766 0.6532 0.5701; 0.1832 0.6601 0.3258; 0.0770 0.6512 0.0795; 0.1040 0.3635 0.8859; 0.1297 0.3864 0.6234; 0.0913 0.3868 0.3740; 0.1366 0.3885 0.1249; 0.1735 0.1334 0.8337; 0.0661 0.1548 0.5773; 0.1823 0.1555 0.3255; 0.0695 0.1608 0.0801"}}, "notes_on_the_results": {"doubts": ["The polar phase's softest strain has a modulus of 59 GPa in r²SCAN+rVV10, 49 GPa in r²SCAN, 54 GPa in PBEsol, 64 GPa in LDA and 32 GPa in HSE06, so the constants d that involve it are uncertain.", "In every method the tetragonal cell has distorted with the cell's own period, and only 55 to 62% of the Hf and Zr that could have eight bonds keep them. That can halve its permittivity.", "In r²SCAN+rVV10 the tetragonal cell would deform if it were wholly free, so its permittivity is only that of a held cell. The other methods weren't tested for that."]}, "run_times": ["one phase's search with PET-MAD, and its r²SCAN+rVV10 relaxations in our DFT code, 6 runs (93 atoms): 1,399 to 6,994 s each on 8 vCPUs (AMD EPYC).", "r²SCAN+rVV10 relaxations and responses to fields and strains, for 3 phases, in our DFT code (93 atoms): 5,255 s on 16 vCPUs (AMD EPYC).", "the phases relaxed again in r²SCAN, in our DFT code, with steps from PET-MAD (93 atoms): 335 s on 8 vCPUs (AMD EPYC).", "r²SCAN relaxations and responses to fields and strains, for 2 phases, in our DFT code (93 atoms): 2,618 s on 16 vCPUs (Intel Xeon).", "the phases relaxed again in PBEsol, in our DFT code, with steps from PET-MAD (93 atoms): 298 s on 8 vCPUs (AMD EPYC).", "PBEsol relaxations and responses to fields and strains, for 3 phases, in our DFT code (93 atoms): 2,584 s on 16 vCPUs (Intel Xeon).", "the phases relaxed again in LDA, in our DFT code, with steps from PET-MAD (93 atoms): 205 s on 8 vCPUs (AMD EPYC).", "LDA relaxations and responses to fields and strains, for 3 phases, in our DFT code (93 atoms): 1,607 s on 16 vCPUs (Intel Xeon).", "HSE06 relaxations and responses to fields and strains, for 3 phases, in our DFT code (93 atoms): 580 s on one H200."]}